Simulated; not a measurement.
{"formula": "MnFeF5", "space_group": "C2/c", "property": "surface energy and band edges", "of": {"face": "(1 1 0)", "termination": "Mn, with F at 1.05 Å beneath it as cut"}, "method": {"name": "r²SCAN+U (U = 1.7 eV on Mn and 2.5 eV on Fe) on a slab", "program": "dft"}, "notes": ["The cut isn't flat, but goes round some atoms.", "The cut breaks 21.3 Mn–F (2.01 to 2.48 Å) bonds per nm², for the two new faces together.", "With a U, the d or f electrons at a face may have several states, and no other was sought.", "The slab is bare and stoichiometric. A learned potential (PET-OMat) chose its cut and starting positions, from which r²SCAN+U relaxed it, with its middle held.", "The remaining notes are on the crystal's structure and ground state.", "A non-collinear magnetic order, of which none was calculated, may be lower.", "In our tests on five chlorides and bromides, the gap in r²SCAN with a U was up to 1.5 eV too narrow. We have tested no fluoride, whose gap may be several eV too narrow.", "r²SCAN+U can choose the wrong magnetic order, or give one to a crystal that really has none."], "caution": "Some of these results are doubtful; see the notes after them.", "structure": {"cell": {"a": 8.672, "b": 6.299, "c": 7.5, "beta": 115.89}, "sites": [["Mn", "4e", 0, 0.4653, 0.25], ["Fe", "4a", 0, 0, 0], ["F", "4e", 0, 0.1034, 0.25], ["F", "8f", 0.0216, 0.2998, 0.9613], ["F", "8f", 0.242, 0.0367, 0.6308]], "relaxed_in": "r²SCAN+U (U = 1.7 eV on Mn and 2.5 eV on Fe)", "starting_structure": "a calculated one from the Alexandria database", "slab": {"atoms": 70, "thickness_A": 24.5, "surface_cell": {"a": 5.36, "b": 7.5, "gamma": 110.7}}}, "values": {"surface_energy_J_per_m2": null, "ionisation_energy_eV": null, "electron_affinity_eV": null}, "ground_state": {"method": "r²SCAN+U", "program": "dft", "energy_above_hull_meV_per_atom": 17, "magnetic_order": "ferrimagnetic"}, "notes_on_the_results": {"notes": ["More than 3.5 Å below the face, neighbouring atoms move 0.5 Å against each other as the slab relaxes, so it may no longer be a piece of this crystal. So its figures are unreliable, and none is given as a value."], "on_the_method": {"known_error": "None applies, since it gives no value."}}, "run_times": {"this_property": ["The learned potential PET-OMat, first guess at the structure, which DFT may not use (14 atoms): 8 s on 4 vCPUs (AMD EPYC).", "The learned potential PET-OMat, screening and relaxations of candidate slabs, 4 runs: from 1.7 min (at most 96 atoms, 1 face) to 8.1 min (at most 96 atoms, 15 faces) on 16 vCPUs, summing to 16 min.", "r²SCAN+U relaxation in a fixed cell, 6 runs (spin-polarised, cell with vacuum): from 37 s (42 atoms, 9 k-points, 6 steps) to 3.4 min (126 atoms, 6 k-points, 6 steps) on 16 vCPUs (AMD EPYC), summing to 8.9 min.", "r²SCAN+U single point, 9 runs (spin-polarised): from 15 s (14 atoms, 104 k-points) to 2.1 min (126 atoms, 8 k-points, cell with vacuum) on 16 vCPUs, summing to 7.8 min.", "r²SCAN+U single point, 2 runs (14 atoms, spin-polarised): 13 s (64 k-points) and 16 s (60 k-points) on 4 vCPUs (AMD EPYC).", "r²SCAN+U single point with band energies, 3 runs (spin-polarised, cell with vacuum): from 2.4 min (84 atoms, 8 k-points, bands at 22 k-points) to 5.9 min (126 atoms, 8 k-points, bands at 14 k-points) on 16 vCPUs (AMD EPYC), summing to 11 min.", "r²SCAN+U single point with band energies (14 atoms, 45 k-points, bands at 1 k-point, spin-polarised): 6 s on 4 vCPUs (AMD EPYC).", "HSE06 single point with band energies (14 atoms, 45 k-points, bands at 3 k-points, spin-polarised): 26 s on 16 vCPUs (AMD EPYC).", "HSE06 single point, 2 runs (spin-polarised, cell with vacuum): 3.2 min (56 atoms, 6 k-points) and 3.6 min (84 atoms, 2 k-points) on 16 vCPUs (AMD EPYC).", "Together these used 13 vCPU-hours.", "These runs were for 3 cuts of its faces together."]}}